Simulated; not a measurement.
{"formula": "CaSnN2", "space_group": "R-3m", "property": "band gap under pressure", "method": {"name": "r²SCAN, from cells of slightly less and more volume with the shape and atoms relaxed, at 0 K", "program": "dft", "known_error": "In our tests of r²SCAN on nine mostly stiff crystals without moments, the gap's dE/d ln V was on average 1.0 eV from the measured one and its dE/dP 7 meV per GPa, though a soft crystal's error per GPa can be many times that."}, "notes": ["The slopes leave out spin–orbit coupling, which can change them.", "The remaining notes are on the crystal's structure and ground state.", "The gap in r²SCAN is typically 20 to 30% too narrow, by our tests."], "structure": {"cell": {"a": 3.308, "c": 16.536}, "sites": [["Ca", "3a", 0, 0, 0], ["Sn", "3b", 0, 0, 0.5], ["N", "6c", 0, 0, 0.2393]], "relaxed_in": "r²SCAN", "starting_structure": "a calculated one from the Alexandria database"}, "values": {"gap_slope_with_pressure_meV_per_GPa": 55.4, "gap_slope_with_log_volume_eV": -8.76, "least_direct_gap_slope_with_log_volume_eV": -8.76, "hydrostatic_bulk_modulus_GPa": 158}, "ground_state": {"method": "r²SCAN", "program": "dft", "energy_above_hull_meV_per_atom": 0, "band_gap_eV": 2.16, "band_gap_with_spin_orbit_eV": 2.16, "magnetic_order": "none"}, "notes_on_the_results": {"notes": ["With 2% less and more volume (steps of 0.02 in ln V), and the shape and atoms relaxed, the pressure changes by +3.30 and −3.02 GPa, which is a bulk modulus of 158 GPa. Each 1% of volume changes a by 0.32% and c by 0.36%.", "The r²SCAN gap changes by +177 meV when squeezed and by −173 meV when stretched, so dE/d ln V is −8.76 eV and dE/dP is 55.4 meV per GPa.", "The gap stays direct, so the least direct gap has nearly the same slope."]}, "run_times": {"this_property": ["r²SCAN relaxation in a fixed cell, 5 runs (4 atoms, 864 k-points): from 6 s (1 step) to 9 s (3 steps) on 4 vCPUs (AMD EPYC), summing to 37 s.", "r²SCAN single point with band energies, 3 runs (4 atoms, 196 k-points, bands at 59 k-points): 4 to 5 s each on 4 vCPUs (AMD EPYC), summing to 14 s.", "Together these used 3.4 vCPU-minutes."]}}